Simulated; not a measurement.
{"formula": "Co2NiGe", "space_group": "I4/mmm", "property": "relaxed structure and formation energy", "method": {"name": "r²SCAN", "program": "dft", "known_error": "On magnetic metals in our tests, it missed measured formation enthalpies by 0.08 eV per atom and volumes by 2% on average. Its competing phases and elements may have used any of our builds. Put on one zero, their energies agreed within 0.13 meV per atom in nine of ten, but about one magnetic run in fifty ended in another state."}, "notes": ["A learned potential took the relaxation's first steps, and DFT finished it. No distortion of lower symmetry was looked for, except any that an order of spins or orbitals brings, so the crystal may be unstable against one.", "The hull is built from a list of measured and predicted phases of these elements, in the same method. Most of those were relaxed by a learned potential and then loosely by DFT, which in a few left the potential's cell as it was.", "In our tests the cohesive energies of 22 transition metals missed by 0.4 eV per atom on average, and a compound carries its elements' errors in proportion.", "The states at the Fermi level are averaged over about 0.1 eV.", "The formation energy is relative to ferromagnetic fcc Co (lower in r²SCAN than its usual form), ferromagnetic fcc Ni and diamond Ge.", "r²SCAN puts the magnetic metals Cr, Fe and Co too low in energy beside many of their compounds, so one that has been made can seem unstable, most of all where that element is among its competing phases. In our tests, the formation energies of CoSb, Co₂P, Zr₂Co, HfCo₂, FeGe, FeSi and Cr₃Si lay about 0.1 to 0.2 eV per atom above measured ones, but those of Pt's alloys with Cr or Fe (CrPt₃, FePt, FePt₃ and Fe₃Pt) lay about as far below.", "r²SCAN can give a metal moments that are too large, or that the real one lacks, and can choose the wrong order."], "caution": "Some of these results are doubtful; see the notes after them.", "values": {"formation_energy_eV_per_atom": -0.022, "energy_above_hull_meV_per_atom": 109, "cohesive_energy_eV_per_atom": 4.52, "band_gap_eV": 0.0, "states_at_fermi_level_per_eV_per_atom": 0.74, "unenhanced_sommerfeld_coefficient_mJ_per_K2_per_mol_of_atoms": 1.75, "density_g_per_cm3": 9.12, "volume_Å3_per_atom": 11.35, "magnetic_order": "ferromagnetic", "kind_of_order_is_decided_in_this_method": false, "net_moment_μB_per_formula_unit": 3.57, "dimensions_of_bonding": 3, "is_polar": false, "nearest_neighbours_Å": {"Co–Co": 2.49, "Ni–Ge": 2.49}, "neighbours": {"Co": "4 Co at 2.49 Å, 4 Ni at 2.54 Å and 4 Ge at 2.54 Å [cuboctahedron]", "Ni": "4 Ge at 2.49 Å and 8 Co at 2.54 Å [cuboctahedron]", "Ge": "4 Ni at 2.49 Å and 8 Co at 2.54 Å [cuboctahedron]"}, "shortest_distances_of_other_pairs_Å": {"Ni–Ni": 3.52, "Ge–Ge": 3.52}, "lowest_mixture_of_other_formulas": [{"formula": "NiGe", "space_group": "Pnma", "share_of_atoms": 0.5, "formation_energy_eV_per_atom": -0.263, "structure_is_from": "the Materials Project"}, {"formula": "Co", "share_of_atoms": 0.5}], "energy_above_that_mixture_meV_per_atom": 109}, "structure": {"cell": {"a": 3.523, "c": 7.315}, "sites": [["Co", "4d", 0, 0.5, 0.25], ["Ni", "2a", 0, 0, 0], ["Ge", "2b", 0, 0, 0.5]], "relaxed_in": "r²SCAN", "before_relaxation": {"source": "a calculated one from the Alexandria database", "space_group": "I4/mmm", "cell": {"a": 3.658, "c": 6.791}, "sites": [["Co", "4d", 0, 0.5, 0.25], ["Ni", "2a", 0, 0, 0], ["Ge", "2b", 0, 0, 0.5]]}}, "notes_on_the_results": {"notes": ["Another structure of this formula, one built by analogy with a form of Co₂FeGe, in space group Fm-3m, lies 14 meV per atom below the crystal. That structure has a formation energy of −0.036 eV per atom and 11.3 Å³ per atom, and is listed with 4 atoms in its primitive cell. On its own mesh of k-points, that structure's gap is zero in r²SCAN.", "The magnetic order is undecided, since the lowest states are too close to rank with confidence."]}, "run_times": {"relaxation_and_ground_state": ["The learned potential PET-OMat, first guess at the structure, which DFT may not use (4 atoms): 9 s on 4 vCPUs (AMD EPYC).", "r²SCAN single point, 17 runs: from 6 s (4 atoms, 200 k-points, spin-polarised) to 43 s (16 atoms, 256 k-points, spin-polarised, light settings) on 4 vCPUs (AMD EPYC), summing to 4.8 min.", "r²SCAN single point, 4 runs (spin-polarised): from 9 s (8 atoms, 512 k-points, light settings) to 17 s (16 atoms, 256 k-points, light settings) on 16 vCPUs (AMD EPYC), summing to 51 s.", "r²SCAN relaxation, 2 runs (4 atoms, spin-polarised): 20 s (864 k-points, 5 steps) and 29 s (800 k-points, 9 steps) on 4 vCPUs (AMD EPYC).", "r²SCAN relaxation, 3 runs (spin-polarised): from 17 s (4 atoms, 4,800 k-points, 5 steps) to 18 s (8 atoms, 432 k-points, 7 steps) on 16 vCPUs (AMD EPYC), summing to 52 s.", "r²SCAN single point (4 atoms, 972 k-points, spin-polarised, light settings): 33 s on 4 vCPUs (AMD EPYC).", "r²SCAN single point with band energies (4 atoms, 4,800 k-points, bands at 392 k-points, spin-polarised): 13 s on 16 vCPUs (AMD EPYC).", "Together these used 56 vCPU-minutes."]}}